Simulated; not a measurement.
{"formula": "AlH5", "space_group": "P2/m", "property": "orbital make-up of the electronic states", "method": {"name": "r²SCAN+rVV10, with Löwdin's projections of the states", "program": "our DFT code", "known_error": "In our tests on 61 crystals, our DFT code and VASP agreed within 0.05 eV on a centre and 1 point on a share nine times in ten, but another choice of orbitals often changes a share by 10 to 60% of itself, and typically moves a centre by 0.1 eV, or by 0.3 for an early metal's d and 0.7 for a metal's p."}, "notes": ["Our DFT code projects the states on free atoms' orbitals, made orthogonal by Löwdin's method, and our own script averages over energy, so counts and shares are approximate.", "A shell's centre is the mean energy of the middle 80% of its filled states, over all its element's atoms, and its marks are the means around their 10% and 90% points. Its count includes its share of the bonds, so a formally empty shell has one too.", "Energies are from the valence-band top, and states are counted down to −12 eV, or −17 for Al 3p. A shell may have gaps between its marks, so its centre is a mean and needn't be a level. Weight in a distant band can pull a mark far out, and the centre too.", "The shares of the highest filled and the lowest empty state are means over any states that are degenerate with them. Those within 0.3 eV can differ, since a flatter band nearby can outweigh that state.", "The remaining notes are on the crystal's structure and ground state.", "The gap in r²SCAN+rVV10 is typically 20 to 30% too narrow, by our tests."], "caution": "Some of these results are doubtful; see the notes after them.", "structure": {"cell": {"a": 2.612, "b": 3.386, "c": 6.322, "beta": 91.63}, "sites": [["Al", "1a", 0, 0, 0], ["H", "1b", 0, 0.5, 0], ["H", "2m", 0.4875, 0, 0.8176], ["H", "2n", 0.1075, 0.5, 0.5399]], "relaxed_in": "r²SCAN+rVV10", "starting_structure": "a calculated one from the Alexandria database"}, "values": {"filled_shells": {"Al 3p": {"electrons_per_atom": 1.7, "centre_eV": -3.44, "lower_mark_eV": -6.6, "upper_mark_eV": -1.5}, "H 1s": {"electrons_per_atom": 1.1, "centre_eV": -3.27, "lower_mark_eV": -6.2, "upper_mark_eV": -0.7}}, "shares_within_0.3_eV_of_the_valence_band_top_percent": {"H 1s": 94, "Al 3p": 3, "the rest": 3}, "shares_within_0.3_eV_of_the_conduction_band_bottom_percent": {"Al 3p": 2, "H 1s": 1, "the rest": 97}, "shares_of_the_highest_filled_state_percent": {"H 1s": 97, "the rest": 3}, "shares_of_the_lowest_empty_state_percent": {"the rest": 100}}, "ground_state": {"method": "r²SCAN+rVV10", "program": "our DFT code", "energy_above_hull_meV_per_atom": 35, "magnetic_order": "none"}, "notes_on_the_results": {"notes": ["The rest of the states lies in shells that aren't named, such as most elements' outer s, or in no orbital, as between the atoms. At the conduction-band bottom it is so large that the named shells are a poor description."]}, "run_times": {"this_property": ["Our DFT code, r²SCAN+rVV10 single point with density of states (6 atoms, 320 k-points, 3,024-point k-mesh for the density of states): 9 s on 16 vCPUs (Intel Xeon)."]}}